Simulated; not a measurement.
{"formula": "LaCoAl4", "space_group": "Pmma", "property": "Seebeck coefficient against doping and temperature", "of": {"carriers": "holes"}, "method": {"name": "Boltzmann equation at a constant relaxation time, on HSE06's bands with spin–orbit coupling, as our own script fitted them to its levels and r²SCAN's", "program": "The DFT code and BoltzTraP2 26.3.1", "known_error": "In our tests on five undoped semimetals at 300 K, it had the wrong sign in two, and missed the measured coefficients by 8 to 79 μV/K, while it gave another, Fe₂VAl, a false gap of about 1 eV. In later tests with the DFT code on ScAs and WSi₂, whose bands overlap by over 1 eV, it had the right signs, and missed their small coefficients by up to 7 μV/K. Our only test on a doped crystal whose bands overlap by over 0.1 eV in r²SCAN was Cu₃SbSe₄, which is really a semiconductor, and there it missed measured coefficients by up to 370 μV/K."}, "notes": ["Each mass is that of one parabolic band with as many holes and the same conductivity or Seebeck coefficient. Those are of the holes alone, and count the undoped crystal's own among them.", "The values without an axis are for grains of all orientations side by side.", "While one sign of carrier conducts, the coefficient depends on how the relaxation time changes with energy, and not on its length. The second set of values has scattering in proportion to the density of states, which in doped crystals missed measurements by more, nearly always falling short, and sometimes had the wrong sign. Among undoped semimetals it had the measured sign in CoSi, NbP, NbAs, TaAs and ScAs, but on r²SCAN's bands not in Fe₂VAl.", "Doping only moves the Fermi level in the static crystal's bands, which is crude at 10²¹ per cm³. Phonon drag and polarons are left out, and whether the crystal can be so doped or so heated isn't calculated."], "caution": "Some of these results are doubtful; see the notes after them.", "values": {"net_doping_per_cm3": [1e+18, 1e+19, 1e+20, 1e+21], "seebeck_coefficient_microvolt_per_K": {"300 K": [-10, -10, -6, 18], "600 K": [-14, -14, -9, 29], "900 K": [-11, -11, -6, 34]}, "seebeck_coefficient_with_scattering_by_density_of_states_microvolt_per_K": {"300 K": [35, 35, 34, 15], "600 K": [47, 47, 45, 28], "900 K": [54, 54, 53, 37]}, "seebeck_coefficient_by_axis_microvolt_per_K": {"a": {"300 K": [-18, -18, -11, 19], "600 K": [-27, -26, -19, 28], "900 K": [-28, -27, -21, 28]}, "b": {"300 K": [-16, -16, -10, 28], "600 K": [-16, -16, -8, 45], "900 K": [-8, -7, 0, 51]}, "c": {"300 K": [-2, -2, -1, 9], "600 K": [-4, -4, -2, 18], "900 K": [-1, 0, 2, 25]}}, "conductivity_over_relaxation_time_1e18_per_ohm_m_s": {"300 K": [60, 60, 59, 76], "600 K": [66, 65, 65, 78], "900 K": [73, 73, 73, 83]}, "conductivity_over_relaxation_time_by_axis_1e18_per_ohm_m_s": {"a": {"300 K": [53, 53, 52, 76], "600 K": [62, 62, 61, 75], "900 K": [72, 72, 71, 79]}, "b": {"300 K": [44, 44, 43, 67], "600 K": [50, 50, 49, 69], "900 K": [59, 59, 59, 74]}, "c": {"300 K": [82, 82, 82, 86], "600 K": [85, 85, 84, 91], "900 K": [88, 88, 88, 96]}}, "undoped_seebeck_coefficient_microvolt_per_K": {"300 K": -11, "600 K": -14, "900 K": -12}, "undoped_seebeck_coefficient_with_scattering_by_density_of_states_microvolt_per_K": {"300 K": 35, "600 K": 47, "900 K": 54}, "undoped_seebeck_coefficient_by_axis_microvolt_per_K": {"a": {"300 K": -18, "600 K": -27, "900 K": -28}, "b": {"300 K": -17, "600 K": -16, "900 K": -8}, "c": {"300 K": -2, "600 K": -4, "900 K": -1}}, "undoped_conductivity_over_relaxation_time_1e18_per_ohm_m_s": {"300 K": 60, "600 K": 66, "900 K": 73}, "undoped_conductivity_over_relaxation_time_by_axis_1e18_per_ohm_m_s": {"a": {"300 K": 53, "600 K": 62, "900 K": 72}, "b": {"300 K": 44, "600 K": 50, "900 K": 59}, "c": {"300 K": 82, "600 K": 85, "900 K": 88}}, "undoped_carriers_of_each_sign_per_cm3": {"300 K": 3.8e+20, "600 K": 4.5e+20, "900 K": 5.7e+20}, "fermi_level_below_the_valence_band_top_eV": {"300 K": [0.59, 0.59, 0.6, 0.78], "600 K": [0.61, 0.61, 0.62, 0.78], "900 K": [0.63, 0.63, 0.65, 0.79]}, "conductivity_mass_in_electron_masses": {"300 K": [0.27, 0.27, 0.28, 0.38], "600 K": [0.29, 0.29, 0.3, 0.39], "900 K": [0.33, 0.33, 0.33, 0.4]}, "seebeck_mass_in_electron_masses": {"300 K": [0.48, 0.48, 0.49, 0.7], "600 K": [0.51, 0.51, 0.53, 0.68], "900 K": [0.56, 0.56, 0.57, 0.68]}, "highest_power_factor_over_relaxation_time_1e10_W_per_m_K2_s": {"300 K": 2.4, "600 K": 6.6, "900 K": 9.3}, "doping_at_that_power_factor_per_cm3": {"300 K": 1e+21, "600 K": 1e+21, "900 K": 1e+21}, "seebeck_coefficient_at_that_power_factor_microvolt_per_K": {"300 K": 18, "600 K": 29, "900 K": 34}, "overlap_of_these_bands_eV": 0.79}, "structure": {"cell": {"a": 7.663, "b": 4.037, "c": 7.017}, "sites": [["La", "2e", 0.25, 0, 0.3899], ["Co", "2e", 0.25, 0, 0.8208], ["Al", "2a", 0, 0, 0], ["Al", "2f", 0.25, 0.5, 0.0449], ["Al", "4j", 0.072, 0.5, 0.7142]], "relaxed_in": "r²SCAN", "starting_structure": "a measured one from the Crystallography Open Database"}, "ground_state": {"method": "r²SCAN", "program": "dft", "energy_above_hull_meV_per_atom": 0, "magnetic_order": "none"}, "notes_on_the_results": {"notes": ["The bands are r²SCAN's, corrected by a fit to HSE06's own levels at 54 k-points. Near the edges the fit misses a point that is left out of it by about 15 meV, on average.", "The bands have an overlap of 0.79 eV, against an overlap of 0.73 eV in r²SCAN with spin–orbit coupling. A narrow gap or an overlap can change much with the method, and these results with it. HSE06 places f bands only roughly, so these results would be unreliable if the narrow f bands of La lay near a band edge, which this calculation doesn't tell.", "Within 0.3 eV of their top, the valence bands have maxima at a point near k = (0.08, 0, 0.02) (2 valleys). Here k is in the reciprocal axes of the conventional cell. Valleys with a barrier of under 15 meV between them count as one.", "BoltzTraP2 interpolated the bands from 765 k-points that symmetry leaves distinct, and misses further points in and around the overlap by about 7 meV.", "If the real crystal has a gap, even HSE06 may leave it too narrow or closed, since the structure was relaxed without one, which can move the bonds that set it.", "The undoped crystal's own electrons and holes change the coefficient by 10 μV/K or more up to 10²⁰ per cm³ at 300 K, up to 10²¹ at 600 K and up to 10²¹ at 900 K, and the second set's often at heavier doping and lower temperature too. Those values, of which some even have their sign reversed, hang on the overlap, and on giving electrons and holes the same relaxation time.", "The undoped values hang on the overlap, and the coefficient above all on the assumption that electrons and holes have the same relaxation time. At 300, 600 and 900 K the two sets disagree even in its sign, so the bands alone don't settle it.", "The highest power factor is sought among the dopings of 10¹⁷ to 10²¹ per cm³ that give the coefficient the carriers' own sign, and leave the Fermi level within 0.5 eV of the overlap. At 300, 600 and 900 K it is still rising at one of those limits. At 300, 600 and 900 K its coefficient is under 100 μV/K in size, so the carriers' own conduction of heat would leave a poor thermoelectric."]}, "run_times": {"this_property": ["r²SCAN+SOC single point with band energies, 10 runs (12 atoms, 250 k-points): from 18 s (bands at 12 k-points) to 46 s (bands at 120 k-points) on 16 vCPUs (AMD EPYC), summing to 5.8 min.", "Gaussian-process model of a hybrid's correction to the bands, 4 runs: 2 s each on 4 vCPUs (AMD EPYC), summing to 8 s.", "HSE06+SOC single point with band energies, 3 runs (12 atoms, 45 k-points, light settings): from 10 min (bands at 12 k-points) to 15 min (bands at 18 k-points) on 16 vCPUs (AMD EPYC), summing to 38 min.", "BoltzTraP2, band interpolation and Boltzmann transport (12 atoms, 15 bands, 765 irreducible k-points): 20 s on 4 vCPUs (AMD EPYC).", "BoltzTraP2, band interpolation and search for valleys (12 atoms, 15 bands, 765 irreducible k-points): 15 s on 4 vCPUs (AMD EPYC).", "Together these used 12 vCPU-hours."]}}